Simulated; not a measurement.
{"formula": "ScZr3O", "space_group": "Pm-3m", "property": "plasma frequency and Fermi velocity", "method": {"name": "r²SCAN", "program": "The DFT code and BoltzTraP2 26.3.1", "known_error": "In our tests on 28 metals, its plasma frequencies missed the measured ones by 13% in the median and were mostly too high, most of all in the magnets Fe and FeSn, at 1.7 and 2.6 times the measured."}, "notes": ["BoltzTraP2 interpolated the bands from 91 irreducible k-points. The sums over the Fermi surface are at 300 K, without spin–orbit coupling. The plasma frequency is Drude's, unscreened. All electrons are taken to have one mean free path λ, which isn't calculated. Correlations that make electrons heavier are left out."], "values": {"plasma_frequency_eV": 4.2, "rms_fermi_velocity_1e5_m_per_s": 3.54, "resistivity_times_mean_free_path_1e-16_ohm_m2": 10.4}, "structure": {"cell": {"a": 4.55}, "sites": [["Sc", "1a", 0, 0, 0], ["Zr", "3c", 0, 0.5, 0.5], ["O", "1b", 0.5, 0.5, 0.5]], "relaxed_in": "r²SCAN", "starting_structure": "a calculated one from the Alexandria database"}, "ground_state": {"method": "r²SCAN", "program": "dft", "energy_above_hull_meV_per_atom": 147, "magnetic_order": "none"}, "notes_on_the_results": {"notes": ["On their own k-mesh, these sums have 1.02 states per eV and atom at the Fermi level."]}, "run_times": {"this_property": ["r²SCAN single point with band energies, 3 runs (5 atoms, 500 k-points): from 8 s (bands at 40 k-points) to 13 s (bands at 320 k-points) on 4 vCPUs (AMD EPYC), summing to 31 s.", "BoltzTraP2, band interpolation and Boltzmann transport, 2 runs (5 atoms, 5 bands): 4 s (40 irreducible k-points) and 4 s (91 irreducible k-points) on 4 vCPUs (AMD EPYC).", "Together these used 2.6 vCPU-minutes."]}}